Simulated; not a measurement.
{"formula": "CaFeC", "space_group": "P4/nmm", "property": "magnetic ground state among collinear orders", "method": {"name": "r²SCAN+rVV10", "program": "dft", "known_error": "On metals of V to Ni other than oxides and halides in our tests, it told rightly whether a magnet has a net moment or is an antiferromagnet in 82 of 96, made strong magnets' net moments 14% too large on average, and gave moments to 13 of 22 that have no magnetic order. Its competing phases and elements may have used one too. Put on one zero, their energies agreed within 0.13 meV per atom in nine of ten, but about one magnetic run in fifty ended in another state."}, "notes": ["The moments are spins alone, and a site's is that within a sphere whose radius is about 0.4 of its atom's shortest bond.", "r²SCAN puts the magnetic metals Cr, Fe and Co too low in energy beside many of their compounds, so one that has been made can seem unstable, most of all where that element is among its competing phases.", "Plain r²SCAN's moments in the antiferromagnetic metals that we tested were about right where the measured ones are large, but 1 to 2 μB too high where those are about 2 μB or less. Plain r²SCAN also gives moments, small or large, to many metals that have no magnetic order."], "caution": "Some of these results are doubtful; see the notes after them.", "structure": {"origin_choice": 2, "cell": {"a": 3.456, "c": 8.039}, "sites": [["Ca", "2c", 0.25, 0.25, 0.294], ["Fe", "2a", 0.75, 0.25, 0], ["C", "2c", 0.25, 0.25, 0.8939]], "relaxed_in": "r²SCAN+rVV10", "starting_structure": "a calculated one from the Open Quantum Materials Database"}, "values": {"magnetic_order": "antiferromagnetic", "kind_of_order_is_decided_in_this_method": true, "net_moment_μB_per_formula_unit": 0.0, "site_moments_μB": {"Fe": [1.1, -1.1]}, "list_of_orders": [{"order": "the ground state's order (spins opposed in all of the Fe–Fe pairs at 2.43 Å and none at 8.04 Å)", "energy_meV_per_magnetic_atom": -12.1}, {"order": "spins opposed in all of the Fe–Fe pairs at 2.43 Å and half at 8.04 Å (0.9 μB on Fe)", "energy_meV_per_magnetic_atom": -11.9}, {"order": "spins opposed in all of the Fe–Fe pairs at 2.43 Å and all at 8.04 Å (0.8 μB on Fe)", "energy_meV_per_magnetic_atom": -8.6}, {"order": "spins opposed in half of the Fe–Fe pairs at 2.43 Å and none at 8.04 Å (0.3 μB on Fe)", "energy_meV_per_magnetic_atom": -0.9}, {"order": "no moments", "energy_meV_per_magnetic_atom": 0}]}, "ground_state": {"method": "r²SCAN+rVV10", "program": "dft", "energy_above_hull_meV_per_atom": 167}, "notes_on_the_results": {"notes": ["By their coarse meshes of k-points, the list's energies can be several meV off.", "Spins are opposed in all of the Fe–Fe pairs at 2.44 Å and in none at 3.46 Å. The spins form alternating (100) layers, 1.7 Å apart.", "This is the lowest state found from 18 collinear starts. The list's distances and energies, per Fe, are from rougher runs with fewer k-points, on the structure relaxed from parallel spins. With the two compared states relaxed and with the full k-points, this state lies 17.9 meV per Fe below the state without moments. The list leaves out further states, from −0.9 up."]}}